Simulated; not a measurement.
{"formula": "AlAs", "space_group": "F-43m", "property": "the elastic constants, and the bulk, shear and Young's moduli", "method": {"name": "small strains, starting from the crystal as relaxed in revTPSS", "program": "VASP 6.6.1", "run_in": "revTPSS", "as_run": ["VASP strained the relaxed crystal, in revTPSS."], "in_general": "The cell is strained slightly along each independent direction, its atoms are relaxed, and the elastic constants are read from the stresses, in the ground state's own method and magnetic order. The moduli are Hill's means for a dense polycrystal at 0 K. They say how a perfect crystal gives at first, and nothing of when it yields or breaks. Our DFT code, VASP or ABINIT gives the forces and stresses, and our own scripts fit the constants to them. Outside our DFT code they also relax the atoms, and they correct VASP's stress for its cutoff."}, "notes": ["VASP strained the relaxed crystal, in revTPSS."], "structure": {"cell": {"a": 5.673}, "sites": [["Al", "4a", 0, 0, 0], ["As", "4c", 0.25, 0.25, 0.25]], "relaxed_in": "revTPSS", "starting_structure": "a measured one from the Crystallography Open Database"}, "values": {"bulk_modulus_in_GPa": 71, "shear_modulus_in_GPa": 41, "Young's_modulus_in_GPa": 104}, "notes_on_the_results": {"notes": ["Elastic constants in GPa (atoms relaxed under strains of about 1%): C₁₁ = 108, C₁₂ = 52.6, C₄₄ = 54.0.", "A polycrystal, by Hill's mean: bulk modulus 71.1 GPa, shear modulus 41.3 GPa, Young's modulus 104 GPa, Poisson's ratio 0.26."]}, "run_times": {"this_calculation": ["The learned potential PET-OMat, finite-difference Hessian to precondition DFT's relaxation, 2 runs (2 atoms): 9 to 10 s each on 4 vCPUs (AMD EPYC).", "VASP, revTPSS relaxation in a fixed cell for the elastic constants, 2 runs (2 atoms, 7×7×7 k-mesh, 3 steps): 58 to 60 s each on 4 vCPUs.", "Together these used 9.1 vCPU-minutes."]}}